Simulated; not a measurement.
{"formula": "TiTa2Nb3", "space_group": "C2/m", "property": "electric field gradients and quadrupole couplings", "method": {"name": "r²SCAN", "program": "dft", "known_error": "In our tests on 74 crystals, 83 quadrupole couplings of various elements lay typically 10% from the measured ones, and within 25% four times in five, though small ones can be far off."}, "notes": ["The gradients are for atoms at rest. Vzz is the tensor's principal value of largest size. A coupling is the size of eQVzz/h, for the isotope's tabulated quadrupole moment Q (Stone, IAEA, INDC(NDS)-0833, 2021). A site's number counts its element's sites in the structure's order.", "Spin–orbit coupling is left out, which can move the gradients at and beside Ta. In our tests it moved some heavy elements' by next to nothing, and Bi's in Bi₂Se₃ by over half."], "caution": "Some of these results are doubtful; see the notes after them.", "structure": {"cell": {"a": 13.957, "b": 4.652, "c": 8.079, "beta": 125.28}, "sites": [["Ti", "4i", 0.1269, 0, 0.1275], ["Ta", "4i", 0.211, 0, 0.8747], ["Ta", "4i", 0.4616, 0, 0.1289], ["Nb", "4i", 0.0411, 0, 0.374], ["Nb", "4i", 0.2902, 0, 0.6199], ["Nb", "4i", 0.3759, 0, 0.3768]], "relaxed_in": "r²SCAN", "starting_structure": "a calculated one from the Alexandria database"}, "values": {"sites": {"Ti": {"Vzz_1e21_V_per_m2": 0.62, "asymmetry": 0.32, "isotope": "49Ti", "quadrupole_coupling_size_MHz": 3.72, "highest_NQR_line_MHz": 0.789}, "Ta1": {"Vzz_1e21_V_per_m2": -3.42, "asymmetry": 0.52, "isotope": "181Ta", "quadrupole_coupling_size_MHz": 262, "highest_NQR_line_MHz": 54.6}, "Ta2": {"Vzz_1e21_V_per_m2": -3.85, "asymmetry": 0.18, "isotope": "181Ta", "quadrupole_coupling_size_MHz": 295, "highest_NQR_line_MHz": 63.0}, "Nb1": {"Vzz_1e21_V_per_m2": 0.74, "asymmetry": 0.34, "Vzz_axis": "along a", "isotope": "93Nb", "quadrupole_coupling_size_MHz": 5.75, "highest_NQR_line_MHz": 0.95}, "Nb2": {"Vzz_1e21_V_per_m2": 1.08, "asymmetry": 0.34, "Vzz_axis": "along b", "isotope": "93Nb", "quadrupole_coupling_size_MHz": 8.35, "highest_NQR_line_MHz": 1.38}, "Nb3": {"Vzz_1e21_V_per_m2": -1.95, "asymmetry": 0.22, "Vzz_axis": "at 46° to its shortest bond (to Nb)", "isotope": "93Nb", "quadrupole_coupling_size_MHz": 15.1, "highest_NQR_line_MHz": 2.5}}}, "ground_state": {"method": "r²SCAN", "program": "dft", "energy_above_hull_meV_per_atom": 27, "magnetic_order": "none"}, "notes_on_the_results": {"notes": ["At Nb1, a coarser mesh of k-points changes the gradient by 15%.", "At Nb2, a coarser mesh of k-points changes the gradient by 8%.", "At Nb3, a coarser mesh of k-points changes the gradient by 7%.", "By Löwdin's projections, Nb1's d orbitals hold 4.45 electrons, and dxy + dx²−y² − (dxz + dyz)/2 − dz² is +0.01, with z along the axis of Vzz; Nb2's d orbitals hold 4.47 electrons, and dxy + dx²−y² − (dxz + dyz)/2 − dz² is 0.00, with z along the axis of Vzz; Nb3's d orbitals hold 4.43 electrons, and dxy + dx²−y² − (dxz + dyz)/2 − dz² is +0.04, with z along the axis of Vzz. These counts move charge from anions to cations, so they compare only between sites with like neighbours, and to about 0.03 electron. A positive imbalance makes Vzz more positive, but uneven p orbitals, which aren't counted, often outweigh it.", "At Ti, Ta1 and Ta2, a coarser mesh of k-points may change the gradient by up to a quarter, or by 0.04 × 10²¹ V/m² where it is small."]}, "run_times": {"this_property": ["r²SCAN single point with electric field gradients, 2 runs (12 atoms): 15 s (432 k-points) and 23 s (864 k-points) on 16 vCPUs (AMD EPYC).", "r²SCAN single point (12 atoms, 432 k-points): 19 s on 16 vCPUs (AMD EPYC).", "Together these used 15 vCPU-minutes."]}}